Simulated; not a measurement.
{"formula": "CaMgS2", "space_group": "Cmcm", "property": "relaxed structure and formation energy", "method": {"name": "r²SCAN", "program": "dft", "known_error": "On compounds other than oxides and halides in our tests, it missed measured formation enthalpies by 0.06 eV per atom and volumes by 1.6% on average. Its competing phases and elements may have used any of our builds. Put on one zero, their energies agreed within 0.13 meV per atom in nine of ten, but about one magnetic run in fifty ended in another state."}, "notes": ["A learned potential took the relaxation's first steps, and DFT finished it. No distortion of lower symmetry was looked for, except any that an order of spins or orbitals brings, so the crystal may be unstable against one.", "The hull is built from a list of measured and predicted phases of these elements, in the same method. Most of those were relaxed by a learned potential and then loosely by DFT, which in a few left the potential's cell as it was.", "A label such as S1 counts that element's sites, in the structure's order.", "The formation energy is relative to fcc Ca, hcp Mg and orthorhombic S₈.", "The gap in r²SCAN is typically 20 to 30% too narrow, by our tests."], "caution": "Some of these results are doubtful; see the notes after them.", "values": {"formation_energy_eV_per_atom": -1.973, "energy_above_hull_meV_per_atom": 96, "cohesive_energy_eV_per_atom": 4.4, "band_gap_eV": 3.38, "gap_is_direct": false, "least_direct_gap_eV": 3.56, "density_g_per_cm3": 2.39, "volume_Å3_per_atom": 22.28, "magnetic_order": "none", "dimensions_of_bonding": 3, "is_polar": false, "nearest_neighbours_Å": {"Mg–S": 2.41, "Ca–S": 2.7}, "neighbours": {"Ca": "6 S (2 at 2.70, 2 at 2.76 and 2 at 2.96 Å) [CaS₆ octahedron, angles 87 to 98°]", "Mg": "5 S (1 at 2.41, 2 at 2.58 and 2 at 2.77 Å) [MgS₅ trigonal bipyramid]", "S1": "3 Mg (1 at 2.41 and 2 at 2.77 Å) and 2 Ca at 2.70 Å", "S2": "2 Mg at 2.58 Å and 4 Ca (2 at 2.76 and 2 at 2.96 Å)"}, "shortest_distances_of_other_pairs_Å": {"Ca–Mg": 3.74, "Mg–Mg": 3.75}, "lowest_mixture_of_other_formulas": [{"formula": "CaS", "space_group": "Fm-3m", "share_of_atoms": 0.5, "formation_energy_eV_per_atom": -2.461, "structure_is_from": "the Materials Project"}, {"formula": "MgS", "space_group": "Fm-3m", "share_of_atoms": 0.5, "formation_energy_eV_per_atom": -1.677, "structure_is_from": "the Materials Project"}], "energy_above_that_mixture_meV_per_atom": 96}, "structure": {"cell": {"a": 4.065, "b": 15.87, "c": 5.525}, "sites": [["Ca", "4c", 0, 0.1842, 0.25], ["Mg", "4c", 0, 0.42, 0.25], ["S", "4c", 0, 0.572, 0.25], ["S", "4c", 0, 0.8201, 0.25]], "relaxed_in": "r²SCAN", "before_relaxation": {"source": "a calculated one from the Alexandria database", "space_group": "Cmcm", "cell": {"a": 4.087, "b": 15.941, "c": 5.55}, "sites": [["Ca", "4c", 0, 0.1838, 0.25], ["Mg", "4c", 0, 0.4198, 0.25], ["S", "4c", 0, 0.572, 0.25], ["S", "4c", 0, 0.8201, 0.25]]}}, "notes_on_the_results": {"notes": ["In a separate calculation of its elastic constants at 0 K, a strain lowered the structure's energy, so it came out mechanically unstable. These values are for it undistorted.", "Through its 6 S, Ca shares edges with 6 Ca and 5 Mg, and corners with 2 Ca (Ca–S–Ca 177°) and 4 Mg. Through its 5 S, Mg shares edges with 5 Ca and 2 Mg, and corners with 4 Ca and 4 Mg (Mg–S–Mg 104 to 175°).", "Another structure of this formula, one from the Materials Project in space group R-3m, lies 67 meV per atom below the crystal. That structure has a formation energy of −2.040 eV per atom and 20.3 Å³ per atom, and is listed with 4 atoms in its primitive cell. On its own mesh of k-points, that structure's gap is 3.2 eV in r²SCAN.", "No moments survive from a start with parallel spins.", "The band gap is indirect, from Γ to a point near k = (0.44, 0, 0). The least direct gap lies at Γ. Here k is in the reciprocal axes of the conventional cell."]}, "run_times": {"relaxation_and_ground_state": ["The learned potential PET-MAD, first guess at the structure, which DFT may not use (8 atoms): 10 s on 4 vCPUs (AMD EPYC).", "r²SCAN single point, 2 runs (8 atoms): 9 s (48 k-points, spin-polarised) and 9 s (216 k-points) on 4 vCPUs (Intel Xeon).", "r²SCAN relaxation (8 atoms, 48 k-points, 5 steps): 13 s on 4 vCPUs (Intel Xeon).", "r²SCAN single point with band energies, 3 runs (8 atoms, 48 k-points): from 8 s (bands at 7 k-points) to 15 s (bands at 63 k-points) on 4 vCPUs (Intel Xeon), summing to 34 s.", "Together these used 5.0 vCPU-minutes."]}}